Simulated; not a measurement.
{"material": "amorphous B₀.₇Al₀.₃O₁.₅ on GaN", "family": "amorphous insulators on GaN and silicon carbide", "design": {"channel": "GaN", "host": "B", "guest": "Al", "share": 0.3, "nitrogen": 0}, "what": "one periodic stack of amorphous B₀.₇Al₀.₃O₁.₅ and GaN(0001), with two interfaces", "formula": "Al16Ga120B38H18N120O90", "method": "Quenched from the melt with the learned potential PET-MAD, and partly relaxed in r²SCAN with the channel's inner planes held. The barriers use this stack's line-up, HSE06 edges for the channel, and dielectric-dependent PBE0 edges for the vibrating glass. The channel is two mirrored halves, whose backs are capped with hydrogen and face each other across a gap.", "check_against_measurements": {"summary": "Barriers for holes were compared with 18 photoemission values from three groups, mostly of simple oxides on GaN. A change of insulator within one group's values was 0.63 eV off, against 1.03 eV for predicting no change, but among the metal oxides alone it was hardly better than predicting no change. Barriers for electrons failed the same check (1.6 eV off, no better than no change), and oxynitrides, the interface's own dipole and the other properties are unchecked.", "properties": {"barrier for holes": {"bar": "missed, with an error in a change of 0.63 eV, where 0.5 was allowed and predicting no change gives 1.03", "least_change_taken_as_resolved": "0.65 eV"}}, "failed": {"barrier for electrons": "an error in a change of 1.63 eV, against a bar of 0.50 and 1.60 for predicting no change"}}, "known_limit": "Against 12 measured cases on GaN and SiC, ten of this method's conduction edges were within about 0.8 eV, as often high as low. MgO's was about 3 eV too low, and that of an oxide of Al and Ti 1.5 eV too high. So a change in the barrier for electrons between insulators was no better than predicting none.", "caveats": ["By our own rule, a cell is partly crystallised if its cations' strongest Bragg peak is over half a perfect crystal's. Glassy ones have 0.15 to 0.4 of it, and some lie between.", "The hybrid's gaps of these glasses can miss those of real films by about 2 eV either way. Silica's is 9.9 eV against a measured 8.9 (Afanas'ev and Stesmans, 2000), and MgO's barriers on GaN are 2.3 eV for holes and 0.1 for electrons, against a measured 1.2 and 2.8 (Supardan and colleagues, 2019)."], "quench_ps": 13.8, "partly_crystallised": false, "strongest_bragg_peak_of_the_cations": 0.126, "barriers_ev": {"electrons": 3.512, "holes": 2.582}, "r2scan_gap_at_one_k_point_ev": 1.604, "largest_force_left_ev_angstrom": 0.054, "structure_from_learned_potential": {"lattice_angstrom": [[9.567, 5.524, 0.0], [-9.567, 5.524, 0.0], [0.0, 0.0, 46.7]], "sites_fractional": [["Ga", 0.0009, 0.506, 0.5994], ["Ga", 0.1595, 0.8284, 0.5996], ["Ga", 0.9992, 0.9991, 0.6], ["Ga", 0.1509, 0.3251, 0.6005], ["Ga", 0.3359, 0.67, 0.5998], ["Ga", 0.3263, 0.1569, 0.6023], ["Ga", 0.4928, 0.4974, 0.6022], ["Ga", 0.6702, 0.8337, 0.5981], ["Ga", 0.4987, 0.0021, 0.5998], ["Ga", 0.6742, 0.3354, 0.6028], ["Ga", 0.8263, 0.6685, 0.6001], ["Ga", 0.8297, 0.1649, 0.5983], ["N", 0.1706, 0.6698, 0.5859], ["N", 0.3283, 0.9949, 0.5867], ["N", 0.1688, 0.1678, 0.5871], ["N", 0.3238, 0.4949, 0.5883], ["N", 0.5035, 0.8378, 0.5867], ["N", 0.4984, 0.3289, 0.5912], ["N", 0.6562, 0.6599, 0.5857], ["N", 0.836, 0.9998, 0.5854], ["N", 0.6613, 0.1687, 0.586], ["N", 0.8317, 0.5037, 0.5875], ["N", 0.9958, 0.8298, 0.5861], ["N", 0.9917, 0.3356, 0.5857], ["Ga", 0.1675, 0.6675, 0.5446], ["Ga", 0.3326, 0.9993, 0.545], ["Ga", 0.1674, 0.1668, 0.5454], ["Ga", 0.3321, 0.4991, 0.5458], ["Ga", 0.5006, 0.8343, 0.5449], ["Ga", 0.5001, 0.3325, 0.5467], ["Ga", 0.6652, 0.6653, 0.5447], ["Ga", 0.8341, 0.9999, 0.5444], ["Ga", 0.6657, 0.1673, 0.5448], ["Ga", 0.8328, 0.5003, 0.5455], ["Ga", 0.9994, 0.8328, 0.5448], ["Ga", 0.9991, 0.3338, 0.5445], ["N", 0.0, 0.5, 0.5315], ["N", 0.1667, 0.8333, 0.5315], ["N", 0.0, 0.0, 0.5315], ["N", 0.1667, 0.3333, 0.5315], ["N", 0.3333, 0.6667, 0.5315], ["N", 0.3333, 0.1667, 0.5315], ["N", 0.5, 0.5, 0.5315], ["N", 0.6667, 0.8333, 0.5315], ["N", 0.5, 0.0, 0.5315], ["N", 0.6667, 0.3333, 0.5315], ["N", 0.8333, 0.6667, 0.5315], ["N", 0.8333, 0.1667, 0.5315], ["Ga", 0.0, 0.5, 0.4896], ["Ga", 0.1667, 0.8333, 0.4896], ["Ga", 0.0, 0.0, 0.4896], ["Ga", 0.1667, 0.3333, 0.4896], ["Ga", 0.3333, 0.6667, 0.4896], ["Ga", 0.3333, 0.1667, 0.4896], ["Ga", 0.5, 0.5, 0.4896], ["Ga", 0.6667, 0.8333, 0.4896], ["Ga", 0.5, 0.0, 0.4896], ["Ga", 0.6667, 0.3333, 0.4896], ["Ga", 0.8333, 0.6667, 0.4896], ["Ga", 0.8333, 0.1667, 0.4896], ["N", 0.1667, 0.6667, 0.4759], ["N", 0.3333, 1.0, 0.4759], ["N", 0.1667, 0.1667, 0.4759], ["N", 0.3333, 0.5, 0.4759], ["N", 0.5, 0.8333, 0.4759], ["N", 0.5, 0.3333, 0.4759], ["N", 0.6667, 0.6667, 0.4759], ["N", 0.8333, 1.0, 0.4759], ["N", 0.6667, 0.1667, 0.4759], ["N", 0.8333, 0.5, 0.4759], ["N", 0.0, 0.8333, 0.4759], ["N", 1.0, 0.3333, 0.4759], ["Ga", 0.1667, 0.6667, 0.434], ["Ga", 0.3333, 1.0, 0.434], ["Ga", 0.1667, 0.1667, 0.434], ["Ga", 0.3333, 0.5, 0.434], ["Ga", 0.5, 0.8333, 0.434], ["Ga", 0.5, 0.3333, 0.434], ["Ga", 0.6667, 0.6667, 0.434], ["Ga", 0.8333, 1.0, 0.434], ["Ga", 0.6667, 0.1667, 0.434], ["Ga", 0.8333, 0.5, 0.434], ["Ga", 0.0, 0.8333, 0.434], ["Ga", 1.0, 0.3333, 0.434], ["N", 0.0, 0.5, 0.4203], ["N", 0.1667, 0.8333, 0.4203], ["N", 0.0, 0.0, 0.4203], ["N", 0.1667, 0.3333, 0.4203], ["N", 0.3333, 0.6667, 0.4203], ["N", 0.3333, 0.1667, 0.4203], ["N", 0.5, 0.5, 0.4203], ["N", 0.6667, 0.8333, 0.4203], ["N", 0.5, 0.0, 0.4203], ["N", 0.6667, 0.3333, 0.4203], ["N", 0.8333, 0.6667, 0.4203], ["N", 0.8333, 0.1667, 0.4203], ["Ga", 0.0, 0.5, 0.3784], ["Ga", 0.1667, 0.8333, 0.3784], ["Ga", 0.0, 0.0, 0.3784], ["Ga", 0.1667, 0.3333, 0.3784], ["Ga", 0.3333, 0.6667, 0.3784], ["Ga", 0.3333, 0.1667, 0.3784], ["Ga", 0.5, 0.5, 0.3784], ["Ga", 0.6667, 0.8333, 0.3784], ["Ga", 0.5, 0.0, 0.3784], ["Ga", 0.6667, 0.3333, 0.3784], ["Ga", 0.8333, 0.6667, 0.3784], ["Ga", 0.8333, 0.1667, 0.3784], ["N", 0.1667, 0.6667, 0.3646], ["N", 0.3333, 1.0, 0.3646], ["N", 0.1667, 0.1667, 0.3646], ["N", 0.3333, 0.5, 0.3646], ["N", 0.5, 0.8333, 0.3646], ["N", 0.5, 0.3333, 0.3646], ["N", 0.6667, 0.6667, 0.3646], ["N", 0.8333, 1.0, 0.3646], ["N", 0.6667, 0.1667, 0.3646], ["N", 0.8333, 0.5, 0.3646], ["N", 0.0, 0.8333, 0.3646], ["N", 1.0, 0.3333, 0.3646], ["H", 0.3333, 1.0, 0.3428], ["H", 0.1667, 0.1667, 0.3428], ["H", 0.3333, 0.5, 0.3428], ["H", 0.5, 0.8333, 0.3428], ["H", 0.6667, 0.6667, 0.3428], ["H", 0.6667, 0.1667, 0.3428], ["H", 0.8333, 0.5, 0.3428], ["H", 0.0, 0.8333, 0.3428], ["H", 1.0, 0.3333, 0.3428], ["Ga", 0.0018, 0.5, 0.0003], ["Ga", 0.1643, 0.8332, 0.0007], ["Ga", 0.0015, 0.001, 0.9999], ["Ga", 0.1685, 0.3319, 0.0054], ["Ga", 0.3337, 0.6707, 0.9996], ["Ga", 0.3286, 0.1642, 0.9979], ["Ga", 0.4949, 0.4979, 0.9998], ["Ga", 0.6608, 0.8294, 0.9972], ["Ga", 0.5005, 0.0032, 0.9942], ["Ga", 0.6678, 0.3329, 0.0012], ["Ga", 0.8284, 0.6611, 0.9993], ["Ga", 0.8382, 0.1666, 0.001], ["N", 0.1663, 0.6666, 0.0135], ["N", 0.3361, 0.0013, 0.0123], ["N", 0.1677, 0.1659, 0.0153], ["N", 0.3329, 0.5037, 0.0156], ["N", 0.4992, 0.8386, 0.0127], ["N", 0.4981, 0.3303, 0.0125], ["N", 0.6628, 0.6637, 0.013], ["N", 0.8308, 0.9959, 0.0123], ["N", 0.6709, 0.1665, 0.0131], ["N", 0.8356, 0.4988, 0.014], ["N", 0.9947, 0.8296, 0.0132], ["N", 0.0006, 0.333, 0.0155], ["Ga", 0.1673, 0.6667, 0.0554], ["Ga", 0.3355, 0.0007, 0.0543], ["Ga", 0.1673, 0.1658, 0.0564], ["Ga", 0.3344, 0.5018, 0.0565], ["Ga", 0.5003, 0.8352, 0.0544], ["Ga", 0.499, 0.3326, 0.0549], ["Ga", 0.666, 0.6668, 0.0548], ["Ga", 0.8325, 0.9986, 0.0548], ["Ga", 0.6665, 0.1655, 0.055], ["Ga", 0.8339, 0.5002, 0.0556], ["Ga", 0.9991, 0.8325, 0.0551], ["Ga", 0.9993, 0.3333, 0.0566], ["N", 0.0, 0.5, 0.0693], ["N", 0.1667, 0.8333, 0.0693], ["N", 0.0, 0.0, 0.0693], ["N", 0.1667, 0.3333, 0.0693], ["N", 0.3333, 0.6667, 0.0693], ["N", 0.3333, 0.1667, 0.0693], ["N", 0.5, 0.5, 0.0693], ["N", 0.6667, 0.8333, 0.0693], ["N", 0.5, 0.0, 0.0693], ["N", 0.6667, 0.3333, 0.0693], ["N", 0.8333, 0.6667, 0.0693], ["N", 0.8333, 0.1667, 0.0693], ["Ga", 0.0, 0.5, 0.1112], ["Ga", 0.1667, 0.8333, 0.1112], ["Ga", 0.0, 0.0, 0.1112], ["Ga", 0.1667, 0.3333, 0.1112], ["Ga", 0.3333, 0.6667, 0.1112], ["Ga", 0.3333, 0.1667, 0.1112], ["Ga", 0.5, 0.5, 0.1112], ["Ga", 0.6667, 0.8333, 0.1112], ["Ga", 0.5, 0.0, 0.1112], ["Ga", 0.6667, 0.3333, 0.1112], ["Ga", 0.8333, 0.6667, 0.1112], ["Ga", 0.8333, 0.1667, 0.1112], ["N", 0.1667, 0.6667, 0.1249], ["N", 0.3333, 1.0, 0.1249], ["N", 0.1667, 0.1667, 0.1249], ["N", 0.3333, 0.5, 0.1249], ["N", 0.5, 0.8333, 0.1249], ["N", 0.5, 0.3333, 0.1249], ["N", 0.6667, 0.6667, 0.1249], ["N", 0.8333, 1.0, 0.1249], ["N", 0.6667, 0.1667, 0.1249], ["N", 0.8333, 0.5, 0.1249], ["N", 0.0, 0.8333, 0.1249], ["N", 1.0, 0.3333, 0.1249], ["Ga", 0.1667, 0.6667, 0.1668], ["Ga", 0.3333, 1.0, 0.1668], ["Ga", 0.1667, 0.1667, 0.1668], ["Ga", 0.3333, 0.5, 0.1668], ["Ga", 0.5, 0.8333, 0.1668], ["Ga", 0.5, 0.3333, 0.1668], ["Ga", 0.6667, 0.6667, 0.1668], ["Ga", 0.8333, 1.0, 0.1668], ["Ga", 0.6667, 0.1667, 0.1668], ["Ga", 0.8333, 0.5, 0.1668], ["Ga", 0.0, 0.8333, 0.1668], ["Ga", 1.0, 0.3333, 0.1668], ["N", 0.0, 0.5, 0.1805], ["N", 0.1667, 0.8333, 0.1805], ["N", 0.0, 0.0, 0.1805], ["N", 0.1667, 0.3333, 0.1805], ["N", 0.3333, 0.6667, 0.1805], ["N", 0.3333, 0.1667, 0.1805], ["N", 0.5, 0.5, 0.1805], ["N", 0.6667, 0.8333, 0.1805], ["N", 0.5, 0.0, 0.1805], ["N", 0.6667, 0.3333, 0.1805], ["N", 0.8333, 0.6667, 0.1805], ["N", 0.8333, 0.1667, 0.1805], ["Ga", 0.0, 0.5, 0.2225], ["Ga", 0.1667, 0.8333, 0.2225], ["Ga", 0.0, 0.0, 0.2225], ["Ga", 0.1667, 0.3333, 0.2225], ["Ga", 0.3333, 0.6667, 0.2225], ["Ga", 0.3333, 0.1667, 0.2225], ["Ga", 0.5, 0.5, 0.2225], ["Ga", 0.6667, 0.8333, 0.2225], ["Ga", 0.5, 0.0, 0.2225], ["Ga", 0.6667, 0.3333, 0.2225], ["Ga", 0.8333, 0.6667, 0.2225], ["Ga", 0.8333, 0.1667, 0.2225], ["N", 0.1667, 0.6667, 0.2362], ["N", 0.3333, 1.0, 0.2362], ["N", 0.1667, 0.1667, 0.2362], ["N", 0.3333, 0.5, 0.2362], ["N", 0.5, 0.8333, 0.2362], ["N", 0.5, 0.3333, 0.2362], ["N", 0.6667, 0.6667, 0.2362], ["N", 0.8333, 1.0, 0.2362], ["N", 0.6667, 0.1667, 0.2362], ["N", 0.8333, 0.5, 0.2362], ["N", 0.0, 0.8333, 0.2362], ["N", 1.0, 0.3333, 0.2362], ["H", 0.3333, 1.0, 0.258], ["H", 0.1667, 0.1667, 0.258], ["H", 0.3333, 0.5, 0.258], ["H", 0.5, 0.8333, 0.258], ["H", 0.6667, 0.6667, 0.258], ["H", 0.6667, 0.1667, 0.258], ["H", 0.8333, 0.5, 0.258], ["H", 0.0, 0.8333, 0.258], ["H", 1.0, 0.3333, 0.258], ["B", 0.1415, 0.7576, 0.8722], ["O", 0.2699, 0.7733, 0.8736], ["O", 0.7908, 0.6147, 0.9614], ["O", 0.0425, 0.5516, 0.6371], ["B", 0.9543, 0.4925, 0.7048], ["B", 0.3234, 0.6663, 0.6666], ["O", 0.6187, 0.8052, 0.9602], ["O", 0.6595, 0.4885, 0.9209], ["Al", 0.1056, 0.3751, 0.7811], ["O", 0.156, 0.8277, 0.9615], ["Al", 0.4031, 0.9137, 0.8916], ["O", 0.4605, 0.0658, 0.8725], ["B", 0.2814, 0.0427, 0.7919], ["O", 0.4072, 0.2456, 0.8883], ["O", 0.5826, 0.118, 0.7179], ["O", 0.0959, 0.2916, 0.7468], ["O", 0.8777, 0.5095, 0.8228], ["O", 0.0285, 0.4229, 0.7082], ["O", 0.0523, 0.2664, 0.6353], ["O", 0.4627, 0.6341, 0.9128], ["B", 0.9062, 0.5934, 0.8471], ["B", 0.907, 0.1515, 0.9345], ["Al", 0.787, 0.7588, 0.7968], ["B", 0.2765, 0.8651, 0.9482], ["B", 0.2883, 0.2683, 0.7971], ["O", 0.2047, 0.6801, 0.6731], ["O", 0.2946, 0.3467, 0.7198], ["O", 0.8509, 0.3212, 0.8781], ["O", 0.0196, 0.4692, 0.9614], ["O", 0.7265, 0.3376, 0.641], ["O", 0.2855, 0.1283, 0.9599], ["O", 0.0008, 0.2471, 0.9158], ["O", 0.9405, 0.1132, 0.8174], ["O", 0.8596, 0.4592, 0.6829], ["O", 0.4734, 0.9915, 0.6414], ["B", 0.1203, 0.6733, 0.6509], ["O", 0.6681, 0.7754, 0.8829], ["O", 0.4136, 0.4454, 0.9634], ["B", 0.0678, 0.7739, 0.7964], ["O", 0.1664, 0.2937, 0.8058], ["B", 0.531, 0.4844, 0.7948], ["O", 0.3163, 0.5921, 0.7264], ["O", 0.4373, 0.1104, 0.6819], ["O", 0.6408, 0.8373, 0.7299], ["O", 0.0769, 0.9674, 0.6923], ["O", 0.018, 0.9935, 0.6376], ["Al", 0.474, 0.7612, 0.9397], ["O", 0.1254, 0.7995, 0.6416], ["O", 0.7872, 0.8499, 0.7674], ["B", 0.8052, 0.3514, 0.6637], ["O", 0.0931, 0.6593, 0.7981], ["B", 0.0574, 0.223, 0.8277], ["O", 0.8887, 0.9595, 0.7215], ["O", 0.5116, 0.2892, 0.7172], ["O", 0.6962, 0.2392, 0.9185], ["O", 0.4186, 0.3754, 0.8081], ["O", 0.3981, 0.7506, 0.8196], ["B", 0.5005, 0.061, 0.7799], ["O", 0.5692, 0.1144, 0.96], ["O", 0.2614, 0.3013, 0.6548], ["B", 0.2914, 0.6324, 0.7535], ["O", 0.4461, 0.757, 0.684], ["Al", 0.693, 0.6712, 0.8509], ["O", 0.7905, 0.8305, 0.8309], ["O", 0.6317, 0.3117, 0.8761], ["O", 0.6272, 0.1157, 0.7675], ["B", 0.1186, 0.2605, 0.6587], ["O", 0.6359, 0.5978, 0.811], ["B", 0.7139, 0.4973, 0.9468], ["Al", 0.7079, 0.9395, 0.9], ["Al", 0.4719, 0.4019, 0.7347], ["O", 0.5323, 0.8938, 0.9085], ["O", 0.2947, 0.2728, 0.7649], ["Al", 0.496, 0.7039, 0.7149], ["O", 0.3995, 0.0957, 0.7746], ["O", 0.3031, 0.0709, 0.6412], ["O", 0.0742, 0.282, 0.8534], ["B", 0.7708, 0.8816, 0.7406], ["B", 0.6741, 0.14, 0.7397], ["O", 0.5519, 0.4935, 0.7659], ["B", 0.7349, 0.2949, 0.8913], ["B", 0.1707, 0.9306, 0.9084], ["O", 0.38, 0.7165, 0.638], ["O", 0.3841, 0.8513, 0.9585], ["O", 0.7086, 0.7271, 0.6807], ["O", 0.6303, 0.9512, 0.8295], ["B", 0.4107, 0.0588, 0.6554], ["O", 0.979, 0.4064, 0.7942], ["O", 0.5421, 0.5461, 0.8733], ["O", 0.6829, 0.9984, 0.6776], ["B", 0.0383, 0.3603, 0.9586], ["B", 0.154, 0.0612, 0.9489], ["Al", 0.9203, 0.2299, 0.7055], ["O", 0.805, 0.0241, 0.9297], ["O", 0.7441, 0.083, 0.6316], ["B", 0.9042, 0.6663, 0.722], ["Al", 0.9483, 0.2353, 0.88], ["B", 0.2192, 0.2912, 0.7447], ["O", 0.291, 0.5132, 0.6718], ["O", 0.819, 0.0541, 0.8726], ["Al", 0.5535, 0.4133, 0.8923], ["O", 0.7934, 0.6838, 0.638], ["O", 0.2885, 0.9187, 0.9199], ["Al", 0.5491, 0.8699, 0.656], ["Al", 0.2916, 0.773, 0.7945], ["O", 0.7661, 0.5961, 0.714], ["O", 0.3295, 0.6093, 0.9601], ["O", 0.47, 0.5093, 0.6414], ["O", 0.8081, 0.1795, 0.7337], ["B", 0.5054, 0.8832, 0.8182], ["O", 0.6597, 0.8061, 0.6381], ["B", 0.5102, 0.176, 0.7069], ["O", 0.2041, 0.892, 0.7948], ["O", 0.1693, 0.3641, 0.9624], ["B", 0.6768, 0.6287, 0.7013], ["O", 0.4587, 0.9569, 0.8], ["O", 0.9739, 0.8022, 0.7285], ["O", 0.5395, 0.563, 0.7109], ["O", 0.1076, 0.8509, 0.8851], ["O", 0.0429, 0.6524, 0.8557], ["O", 0.0334, 0.0326, 0.9621], ["O", 0.2415, 0.1235, 0.8049], ["B", 0.3498, 0.4432, 0.6557], ["B", 0.752, 0.1042, 0.6598], ["O", 0.0716, 0.2472, 0.6868], ["B", 0.3127, 0.4772, 0.96], ["O", 0.1336, 0.0154, 0.9202], ["Al", 0.1235, 0.9566, 0.6575], ["B", 0.9796, 0.5163, 0.8058], ["B", 0.9806, 0.9147, 0.7136], ["O", 0.2465, 0.5389, 0.7749], ["B", 0.4863, 0.1934, 0.8788], ["B", 0.7227, 0.7363, 0.6514], ["B", 0.6435, 0.2312, 0.9455], ["Al", 0.798, 0.9916, 0.837], ["O", 0.3249, 0.765, 0.7579], ["O", 0.808, 0.6133, 0.8591], ["O", 0.6824, 0.3619, 0.9597], ["O", 0.9207, 0.2191, 0.9618], ["O", 0.8292, 0.2398, 0.6722], ["O", 0.9458, 0.7618, 0.7946], ["Al", 0.1986, 0.4306, 0.7061], ["O", 0.9739, 0.5926, 0.7238], ["B", 0.5496, 0.6525, 0.8921]]}, "structure_after_r2scan": {"lattice_angstrom": [[9.567, 5.524, 0.0], [-9.567, 5.524, 0.0], [0.0, 0.0, 46.7]], "sites_fractional": [["Ga", 0.004, 0.5085, 0.6002], ["Ga", 0.1608, 0.8301, 0.6001], ["Ga", 0.0013, 0.0008, 0.6005], ["Ga", 0.1536, 0.3271, 0.6016], ["Ga", 0.3383, 0.6723, 0.6007], ["Ga", 0.329, 0.1598, 0.6026], ["Ga", 0.4947, 0.5001, 0.6031], ["Ga", 0.6715, 0.8352, 0.5982], ["Ga", 0.4998, 0.0042, 0.5999], ["Ga", 0.6772, 0.3388, 0.6031], ["Ga", 0.8282, 0.6707, 0.6003], ["Ga", 0.8307, 0.1665, 0.598], ["N", 0.1732, 0.6722, 0.5863], ["N", 0.3294, 0.9969, 0.587], ["N", 0.1709, 0.1701, 0.5875], ["N", 0.3259, 0.4972, 0.5889], ["N", 0.505, 0.8398, 0.5869], ["N", 0.5009, 0.3318, 0.5915], ["N", 0.6575, 0.6616, 0.586], ["N", 0.8376, 0.0014, 0.5856], ["N", 0.6626, 0.1711, 0.5861], ["N", 0.835, 0.5063, 0.5876], ["N", 0.9979, 0.8318, 0.5862], ["N", 0.9944, 0.3372, 0.5864], ["Ga", 0.1679, 0.6678, 0.5449], ["Ga", 0.3325, 0.9995, 0.5452], ["Ga", 0.1676, 0.1673, 0.5456], ["Ga", 0.3322, 0.4993, 0.5461], ["Ga", 0.5007, 0.8345, 0.545], ["Ga", 0.5004, 0.3331, 0.5468], ["Ga", 0.6653, 0.6653, 0.5448], ["Ga", 0.8345, 1.0, 0.5445], ["Ga", 0.6656, 0.1676, 0.5449], ["Ga", 0.8334, 0.5008, 0.5456], ["Ga", 0.9996, 0.833, 0.5449], ["Ga", 0.9997, 0.3343, 0.5449], ["N", 0.0, 0.5, 0.5315], ["N", 0.1667, 0.8333, 0.5315], ["N", 0.0, 0.0, 0.5315], ["N", 0.1667, 0.3333, 0.5315], ["N", 0.3333, 0.6667, 0.5315], ["N", 0.3333, 0.1667, 0.5315], ["N", 0.5, 0.5, 0.5315], ["N", 0.6667, 0.8333, 0.5315], ["N", 0.5, 0.0, 0.5315], ["N", 0.6667, 0.3333, 0.5315], ["N", 0.8333, 0.6667, 0.5315], ["N", 0.8333, 0.1667, 0.5315], ["Ga", 0.0, 0.5, 0.4896], ["Ga", 0.1667, 0.8333, 0.4896], ["Ga", 0.0, 0.0, 0.4896], ["Ga", 0.1667, 0.3333, 0.4896], ["Ga", 0.3333, 0.6667, 0.4896], ["Ga", 0.3333, 0.1667, 0.4896], ["Ga", 0.5, 0.5, 0.4896], ["Ga", 0.6667, 0.8333, 0.4896], ["Ga", 0.5, 0.0, 0.4896], ["Ga", 0.6667, 0.3333, 0.4896], ["Ga", 0.8333, 0.6667, 0.4896], ["Ga", 0.8333, 0.1667, 0.4896], ["N", 0.1667, 0.6667, 0.4759], ["N", 0.3333, 1.0, 0.4759], ["N", 0.1667, 0.1667, 0.4759], ["N", 0.3333, 0.5, 0.4759], ["N", 0.5, 0.8333, 0.4759], ["N", 0.5, 0.3333, 0.4759], ["N", 0.6667, 0.6667, 0.4759], ["N", 0.8333, 1.0, 0.4759], ["N", 0.6667, 0.1667, 0.4759], ["N", 0.8333, 0.5, 0.4759], ["N", 0.0, 0.8333, 0.4759], ["N", 1.0, 0.3333, 0.4759], ["Ga", 0.1667, 0.6667, 0.434], ["Ga", 0.3333, 1.0, 0.434], ["Ga", 0.1667, 0.1667, 0.434], ["Ga", 0.3333, 0.5, 0.434], ["Ga", 0.5, 0.8333, 0.434], ["Ga", 0.5, 0.3333, 0.434], ["Ga", 0.6667, 0.6667, 0.434], ["Ga", 0.8333, 1.0, 0.434], ["Ga", 0.6667, 0.1667, 0.434], ["Ga", 0.8333, 0.5, 0.434], ["Ga", 0.0, 0.8333, 0.434], ["Ga", 1.0, 0.3333, 0.434], ["N", 0.0, 0.5, 0.4203], ["N", 0.1667, 0.8333, 0.4203], ["N", 0.0, 0.0, 0.4203], ["N", 0.1667, 0.3333, 0.4203], ["N", 0.3333, 0.6667, 0.4203], ["N", 0.3333, 0.1667, 0.4203], ["N", 0.5, 0.5, 0.4203], ["N", 0.6667, 0.8333, 0.4203], ["N", 0.5, 0.0, 0.4203], ["N", 0.6667, 0.3333, 0.4203], ["N", 0.8333, 0.6667, 0.4203], ["N", 0.8333, 0.1667, 0.4203], ["Ga", 0.0, 0.5, 0.3784], ["Ga", 0.1667, 0.8333, 0.3784], ["Ga", 0.0, 0.0, 0.3784], ["Ga", 0.1667, 0.3333, 0.3784], ["Ga", 0.3333, 0.6667, 0.3784], ["Ga", 0.3333, 0.1667, 0.3784], ["Ga", 0.5, 0.5, 0.3784], ["Ga", 0.6667, 0.8333, 0.3784], ["Ga", 0.5, 0.0, 0.3784], ["Ga", 0.6667, 0.3333, 0.3784], ["Ga", 0.8333, 0.6667, 0.3784], ["Ga", 0.8333, 0.1667, 0.3784], ["N", 0.1667, 0.6667, 0.3646], ["N", 0.3333, 1.0, 0.3646], ["N", 0.1667, 0.1667, 0.3646], ["N", 0.3333, 0.5, 0.3646], ["N", 0.5, 0.8333, 0.3646], ["N", 0.5, 0.3333, 0.3646], ["N", 0.6667, 0.6667, 0.3646], ["N", 0.8333, 1.0, 0.3646], ["N", 0.6667, 0.1667, 0.3646], ["N", 0.8333, 0.5, 0.3646], ["N", 0.0, 0.8333, 0.3646], ["N", 1.0, 0.3333, 0.3646], ["H", 0.3333, 1.0, 0.3428], ["H", 0.1667, 0.1667, 0.3428], ["H", 0.3333, 0.5, 0.3428], ["H", 0.5, 0.8333, 0.3428], ["H", 0.6667, 0.6667, 0.3428], ["H", 0.6667, 0.1667, 0.3428], ["H", 0.8333, 0.5, 0.3428], ["H", 0.0, 0.8333, 0.3428], ["H", 1.0, 0.3333, 0.3428], ["Ga", 0.0026, 0.4977, 0.0], ["Ga", 0.1652, 0.8318, 0.0004], ["Ga", 0.0024, 1.0, 0.9998], ["Ga", 0.1691, 0.3314, 0.0056], ["Ga", 0.3348, 0.6697, 0.9992], ["Ga", 0.3295, 0.164, 0.9982], ["Ga", 0.4961, 0.4971, 0.0001], ["Ga", 0.6612, 0.8277, 0.9976], ["Ga", 0.5029, 0.0037, 0.9955], ["Ga", 0.6689, 0.3321, 0.0016], ["Ga", 0.8273, 0.6586, 0.9991], ["Ga", 0.8389, 0.1657, 0.0019], ["N", 0.167, 0.665, 0.0132], ["N", 0.3365, 0.0003, 0.0125], ["N", 0.1681, 0.1652, 0.0153], ["N", 0.3339, 0.5033, 0.0157], ["N", 0.4996, 0.8375, 0.0128], ["N", 0.4994, 0.3297, 0.0128], ["N", 0.6638, 0.6627, 0.0134], ["N", 0.8318, 0.9947, 0.0125], ["N", 0.6721, 0.1667, 0.0136], ["N", 0.837, 0.4977, 0.0139], ["N", 0.9951, 0.828, 0.0128], ["N", 0.0017, 0.3324, 0.0158], ["Ga", 0.1674, 0.6664, 0.0552], ["Ga", 0.3352, 0.0005, 0.0544], ["Ga", 0.1673, 0.1657, 0.0564], ["Ga", 0.3344, 0.5018, 0.0565], ["Ga", 0.5001, 0.8348, 0.0545], ["Ga", 0.499, 0.3325, 0.055], ["Ga", 0.6662, 0.6665, 0.055], ["Ga", 0.8326, 0.9982, 0.0549], ["Ga", 0.6666, 0.1657, 0.0554], ["Ga", 0.8343, 0.5002, 0.0555], ["Ga", 0.9989, 0.8322, 0.0549], ["Ga", 0.9996, 0.3336, 0.0567], ["N", 0.0, 0.5, 0.0693], ["N", 0.1667, 0.8333, 0.0693], ["N", 0.0, 0.0, 0.0693], ["N", 0.1667, 0.3333, 0.0693], ["N", 0.3333, 0.6667, 0.0693], ["N", 0.3333, 0.1667, 0.0693], ["N", 0.5, 0.5, 0.0693], ["N", 0.6667, 0.8333, 0.0693], ["N", 0.5, 0.0, 0.0693], ["N", 0.6667, 0.3333, 0.0693], ["N", 0.8333, 0.6667, 0.0693], ["N", 0.8333, 0.1667, 0.0693], ["Ga", 0.0, 0.5, 0.1112], ["Ga", 0.1667, 0.8333, 0.1112], ["Ga", 0.0, 0.0, 0.1112], ["Ga", 0.1667, 0.3333, 0.1112], ["Ga", 0.3333, 0.6667, 0.1112], ["Ga", 0.3333, 0.1667, 0.1112], ["Ga", 0.5, 0.5, 0.1112], ["Ga", 0.6667, 0.8333, 0.1112], ["Ga", 0.5, 0.0, 0.1112], ["Ga", 0.6667, 0.3333, 0.1112], ["Ga", 0.8333, 0.6667, 0.1112], ["Ga", 0.8333, 0.1667, 0.1112], ["N", 0.1667, 0.6667, 0.1249], ["N", 0.3333, 1.0, 0.1249], ["N", 0.1667, 0.1667, 0.1249], ["N", 0.3333, 0.5, 0.1249], ["N", 0.5, 0.8333, 0.1249], ["N", 0.5, 0.3333, 0.1249], ["N", 0.6667, 0.6667, 0.1249], ["N", 0.8333, 1.0, 0.1249], ["N", 0.6667, 0.1667, 0.1249], ["N", 0.8333, 0.5, 0.1249], ["N", 0.0, 0.8333, 0.1249], ["N", 1.0, 0.3333, 0.1249], ["Ga", 0.1667, 0.6667, 0.1668], ["Ga", 0.3333, 1.0, 0.1668], ["Ga", 0.1667, 0.1667, 0.1668], ["Ga", 0.3333, 0.5, 0.1668], ["Ga", 0.5, 0.8333, 0.1668], ["Ga", 0.5, 0.3333, 0.1668], ["Ga", 0.6667, 0.6667, 0.1668], ["Ga", 0.8333, 1.0, 0.1668], ["Ga", 0.6667, 0.1667, 0.1668], ["Ga", 0.8333, 0.5, 0.1668], ["Ga", 0.0, 0.8333, 0.1668], ["Ga", 1.0, 0.3333, 0.1668], ["N", 0.0, 0.5, 0.1805], ["N", 0.1667, 0.8333, 0.1805], ["N", 0.0, 0.0, 0.1805], ["N", 0.1667, 0.3333, 0.1805], ["N", 0.3333, 0.6667, 0.1805], ["N", 0.3333, 0.1667, 0.1805], ["N", 0.5, 0.5, 0.1805], ["N", 0.6667, 0.8333, 0.1805], ["N", 0.5, 0.0, 0.1805], ["N", 0.6667, 0.3333, 0.1805], ["N", 0.8333, 0.6667, 0.1805], ["N", 0.8333, 0.1667, 0.1805], ["Ga", 0.0, 0.5, 0.2225], ["Ga", 0.1667, 0.8333, 0.2225], ["Ga", 0.0, 0.0, 0.2225], ["Ga", 0.1667, 0.3333, 0.2225], ["Ga", 0.3333, 0.6667, 0.2225], ["Ga", 0.3333, 0.1667, 0.2225], ["Ga", 0.5, 0.5, 0.2225], ["Ga", 0.6667, 0.8333, 0.2225], ["Ga", 0.5, 0.0, 0.2225], ["Ga", 0.6667, 0.3333, 0.2225], ["Ga", 0.8333, 0.6667, 0.2225], ["Ga", 0.8333, 0.1667, 0.2225], ["N", 0.1667, 0.6667, 0.2362], ["N", 0.3333, 1.0, 0.2362], ["N", 0.1667, 0.1667, 0.2362], ["N", 0.3333, 0.5, 0.2362], ["N", 0.5, 0.8333, 0.2362], ["N", 0.5, 0.3333, 0.2362], ["N", 0.6667, 0.6667, 0.2362], ["N", 0.8333, 1.0, 0.2362], ["N", 0.6667, 0.1667, 0.2362], ["N", 0.8333, 0.5, 0.2362], ["N", 0.0, 0.8333, 0.2362], ["N", 1.0, 0.3333, 0.2362], ["H", 0.3333, 1.0, 0.258], ["H", 0.1667, 0.1667, 0.258], ["H", 0.3333, 0.5, 0.258], ["H", 0.5, 0.8333, 0.258], ["H", 0.6667, 0.6667, 0.258], ["H", 0.6667, 0.1667, 0.258], ["H", 0.8333, 0.5, 0.258], ["H", 0.0, 0.8333, 0.258], ["H", 1.0, 0.3333, 0.258], ["B", 0.1442, 0.7492, 0.8742], ["O", 0.2717, 0.7628, 0.8759], ["O", 0.7782, 0.6018, 0.9619], ["O", 0.0491, 0.557, 0.6378], ["B", 0.9658, 0.5058, 0.7055], ["B", 0.3315, 0.6741, 0.6678], ["O", 0.6171, 0.7948, 0.9608], ["O", 0.6499, 0.4735, 0.921], ["Al", 0.1344, 0.3994, 0.7838], ["O", 0.1594, 0.828, 0.9613], ["Al", 0.4079, 0.9078, 0.8921], ["O", 0.4654, 0.057, 0.872], ["B", 0.3002, 0.0536, 0.7955], ["O", 0.4085, 0.2379, 0.8853], ["O", 0.5881, 0.1223, 0.7198], ["O", 0.1317, 0.3319, 0.7479], ["O", 0.8879, 0.5173, 0.8233], ["O", 0.0391, 0.4356, 0.7085], ["O", 0.0677, 0.2796, 0.6375], ["O", 0.464, 0.6275, 0.9129], ["B", 0.9093, 0.589, 0.8491], ["B", 0.9076, 0.1443, 0.9361], ["Al", 0.8041, 0.765, 0.7982], ["B", 0.2792, 0.8615, 0.9479], ["B", 0.3004, 0.2739, 0.7989], ["O", 0.2119, 0.6878, 0.6739], ["O", 0.3192, 0.3602, 0.7216], ["O", 0.8557, 0.3157, 0.8795], ["O", 0.0176, 0.4617, 0.9613], ["O", 0.7336, 0.3529, 0.6416], ["O", 0.2887, 0.129, 0.9602], ["O", 0.0029, 0.2457, 0.9182], ["O", 0.9598, 0.1145, 0.8194], ["O", 0.8696, 0.4734, 0.6838], ["O", 0.4799, 0.9983, 0.6417], ["B", 0.1276, 0.6794, 0.6515], ["O", 0.6721, 0.7702, 0.8837], ["O", 0.4134, 0.44, 0.9641], ["B", 0.0882, 0.7877, 0.7993], ["O", 0.1823, 0.3054, 0.808], ["B", 0.5443, 0.4894, 0.7948], ["O", 0.3337, 0.6052, 0.729], ["O", 0.4566, 0.1266, 0.6816], ["O", 0.6543, 0.8481, 0.7315], ["O", 0.089, 0.9781, 0.6928], ["O", 0.0246, 0.9987, 0.6381], ["Al", 0.4746, 0.7539, 0.9398], ["O", 0.1315, 0.8052, 0.6422], ["O", 0.7991, 0.8527, 0.7687], ["B", 0.814, 0.3672, 0.664], ["O", 0.1109, 0.6716, 0.8017], ["B", 0.0722, 0.2291, 0.8297], ["O", 0.9021, 0.9642, 0.7232], ["O", 0.5444, 0.3114, 0.7158], ["O", 0.6956, 0.2298, 0.9189], ["O", 0.4325, 0.3845, 0.8088], ["O", 0.4185, 0.7612, 0.8224], ["B", 0.5187, 0.0708, 0.7818], ["O", 0.5702, 0.1045, 0.9604], ["O", 0.2745, 0.3119, 0.6579], ["B", 0.3118, 0.6529, 0.7554], ["O", 0.4553, 0.769, 0.685], ["Al", 0.699, 0.6694, 0.8516], ["O", 0.8024, 0.8306, 0.8326], ["O", 0.6355, 0.3034, 0.8762], ["O", 0.6446, 0.1272, 0.7687], ["B", 0.1325, 0.2727, 0.6611], ["O", 0.6508, 0.6013, 0.8109], ["B", 0.7056, 0.4852, 0.9468], ["Al", 0.7135, 0.9343, 0.9007], ["Al", 0.501, 0.4222, 0.7325], ["O", 0.538, 0.8895, 0.9089], ["O", 0.2967, 0.2669, 0.7672], ["Al", 0.5095, 0.7183, 0.7157], ["O", 0.4197, 0.1096, 0.7786], ["O", 0.3111, 0.079, 0.6422], ["O", 0.0861, 0.2859, 0.8556], ["B", 0.7841, 0.8878, 0.7421], ["B", 0.6862, 0.1494, 0.7407], ["O", 0.5615, 0.4965, 0.7657], ["B", 0.7371, 0.2864, 0.8919], ["B", 0.1784, 0.9316, 0.9083], ["O", 0.3866, 0.7221, 0.639], ["O", 0.3826, 0.8412, 0.9579], ["O", 0.7309, 0.749, 0.6809], ["O", 0.6517, 0.9622, 0.8309], ["B", 0.4214, 0.0695, 0.6558], ["O", 0.0009, 0.4206, 0.7964], ["O", 0.5442, 0.5416, 0.873], ["O", 0.6898, 0.0117, 0.6782], ["B", 0.0371, 0.3532, 0.9579], ["B", 0.1581, 0.0602, 0.9488], ["Al", 0.9279, 0.2462, 0.7046], ["O", 0.8075, 0.0166, 0.9309], ["O", 0.7516, 0.0939, 0.6322], ["B", 0.9253, 0.6854, 0.7239], ["Al", 0.957, 0.2348, 0.8818], ["B", 0.2434, 0.3077, 0.7467], ["O", 0.3028, 0.5239, 0.6746], ["O", 0.8319, 0.0524, 0.8745], ["Al", 0.5546, 0.4052, 0.8907], ["O", 0.8003, 0.6925, 0.638], ["O", 0.2955, 0.9208, 0.92], ["Al", 0.5573, 0.8801, 0.6565], ["Al", 0.3101, 0.7774, 0.7966], ["O", 0.787, 0.6249, 0.7161], ["O", 0.3292, 0.6025, 0.9602], ["O", 0.477, 0.5197, 0.6423], ["O", 0.8207, 0.1931, 0.7335], ["B", 0.5266, 0.8937, 0.8198], ["O", 0.6682, 0.8171, 0.6385], ["B", 0.5304, 0.19, 0.7067], ["O", 0.2251, 0.9037, 0.7986], ["O", 0.1688, 0.3582, 0.963], ["B", 0.6983, 0.6525, 0.7017], ["O", 0.479, 0.9642, 0.8011], ["O", 0.0035, 0.8204, 0.7305], ["O", 0.5592, 0.5824, 0.7105], ["O", 0.1141, 0.8489, 0.8853], ["O", 0.0415, 0.6379, 0.8598], ["O", 0.0361, 0.0289, 0.9619], ["O", 0.2581, 0.1328, 0.8086], ["B", 0.3601, 0.4543, 0.6578], ["B", 0.7583, 0.1163, 0.6602], ["O", 0.0821, 0.257, 0.6891], ["B", 0.3124, 0.4707, 0.96], ["O", 0.1399, 0.0158, 0.92], ["Al", 0.1314, 0.9639, 0.6579], ["B", 0.9958, 0.5283, 0.8077], ["B", 0.9986, 0.9265, 0.7151], ["O", 0.2714, 0.5689, 0.7788], ["B", 0.4896, 0.1852, 0.8773], ["B", 0.7351, 0.7505, 0.6514], ["B", 0.6422, 0.2215, 0.9458], ["Al", 0.816, 0.9941, 0.8387], ["O", 0.3411, 0.7844, 0.759], ["O", 0.8089, 0.6063, 0.8609], ["O", 0.6785, 0.3516, 0.9599], ["O", 0.9194, 0.2122, 0.9631], ["O", 0.8363, 0.2535, 0.6722], ["O", 0.9673, 0.7774, 0.7966], ["Al", 0.2095, 0.4383, 0.7103], ["O", 0.9856, 0.603, 0.7253], ["B", 0.5512, 0.6465, 0.8922]]}, "definitions": "The barrier for holes is the channel's valence edge less the insulator's, and that for electrons is the insulator's conduction edge less the channel's. By our own rule, the glass's valence edge passes over one filled level for every 20 anions, which in oxides usually puts it 0.2 to 0.7 eV under the highest, and with nitrogen can put it further. Its conduction edge passes over up to as many empty levels that are spread over fewer than ten atoms.", "run_times": ["r²SCAN and HSE06 on the channel's crystal (4 atoms): 11 s on 16 vCPUs (Intel Xeon).", "melt, quench and vibrations of the glass with PET-MAD, 6 runs (125 atoms): 2,327 to 3,425 s each on 4 vCPUs (AMD EPYC).", "r²SCAN relaxation of the glass in the DFT code, 6 runs (125 atoms): 206 to 721 s each on 16 vCPUs (AMD EPYC, Intel Xeon).", "levels of the glass in the DFT code, once with HSE06 and twice with dielectric-dependent PBE0, 6 runs (125 atoms): 221 to 334 s each on 16 vCPUs (AMD EPYC).", "melt and quench of the insulator on the channel with PET-MAD, 10 runs (312 atoms): 1,132 to 2,478 s each on 16 vCPUs (AMD EPYC, Intel Xeon).", "r²SCAN relaxation of the stack in the DFT code, 10 runs (402 atoms): 334 to 1,125 s each on 16 vCPUs (AMD EPYC, Intel Xeon)."]}